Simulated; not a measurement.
{"formula": "TlSO3Cl", "space_group": "R-3m", "property": "lattice thermal conductivity", "of": {"temperature_K": 300}, "method": {"name": "harmonic phonons by finite displacements in r²SCAN", "program": "Our DFT code for the forces and phonopy 4.13 for the interpolation, with our own scripts for the force constants and sums", "known_error": "In our tests of r²SCAN, 11 of 136 crystals with a measured structure had an imaginary mode, and in 7 crystals whose lowest mode was at 20i to 73i cm⁻¹, VASP's lay within 9 cm⁻¹ of it."}, "notes": ["Wavevectors q are in the reciprocal axes of the conventional cell.", "The vibrations are calculated without spin–orbit coupling, which can shift them with such heavy atoms.", "The remaining notes are on the crystal's structure and ground state.", "The gap in r²SCAN is typically 20 to 30% too narrow, by our tests.", "With spin–orbit coupling a gap in r²SCAN is usually too narrow, so it needn't be nearer the real one than the gap without."], "caution": "Some of these results are doubtful; see the notes after them.", "structure": {"cell": {"a": 5.913, "c": 22.329}, "sites": [["Tl", "3a", 0, 0, 0], ["Tl", "3b", 0, 0, 0.5], ["S", "6c", 0, 0, 0.2471], ["Cl", "6c", 0, 0, 0.3446], ["O", "18h", 0.138, 0.862, 0.7665]], "relaxed_in": "r²SCAN", "starting_structure": "a calculated one, made by putting other elements into a structure from the Materials Project or the Crystallography Open Database and relaxing it with the learned potential PET-OMat"}, "values": {"conductivity_W_per_m_K": null}, "ground_state": {"method": "r²SCAN", "program": "our DFT code", "energy_above_hull_meV_per_atom": 0, "magnetic_order": "none"}, "notes_on_the_results": {"notes": ["No conductivity was calculated, since the Boltzmann equation needs every phonon to be real.", "There are imaginary modes at 4 of the 4 wavevectors that were calculated. The lowest calculated mode is 34i cm⁻¹ at q = (0, 1/2, 1). It has 56% of its kinetic energy on O and 43% on Tl, and moves the atoms mostly perpendicular to c. O moves furthest. So the crystal would distort at 0 K, unless zero-point motion prevents it. Heat can make such a structure stable, which harmonic phonons can't show.", "The remaining notes are on the crystal's structure and ground state.", "The crystal's relaxation began in space group R32 with 12 atoms in the primitive cell, and ended within 0.03 Å of the higher symmetry of space group R-3m."]}, "run_times": {"this_property": ["Our DFT code, r²SCAN single point, 13 runs (12 atoms, 4×4×4 k-mesh): 11 to 31 s each on 4 vCPUs (Intel Xeon), summing to 5.2 min.", "Our DFT code, r²SCAN single point, 29 runs (24 atoms, 32 k-points): 9 to 26 s each on 16 vCPUs (Intel Xeon), summing to 7.8 min.", "Our DFT code, r²SCAN DFPT permittivity and Born charges with their ground state (12 atoms, 49 k-points, further k-points of its own for the field's response): 7 s on 16 vCPUs (Intel Xeon).", "phonopy, phonon spectrum and thermal properties from given force constants (12 atoms): 8 s on 4 vCPUs (Intel Xeon).", "phonopy, phonon density of states from given force constants (12 atoms): 5 s on 4 vCPUs (Intel Xeon).", "Together these used 2.5 vCPU-hours."]}}